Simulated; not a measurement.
{"step": "Rh(acac)(cod)* → Rh(cyclo[CH2CH2CHCHCH2CHCHCH])(acac)* + H*", "covered_by": "H*, 8 in the cell, or 5.1 a nm²", "abbreviations": {"acac": "acetylacetonate, C5H7O2", "cod": "1,5-cyclooctadiene, C8H12"}, "face": "Rh(111)", "about": "Part of a network of reactions for the thermal atomic layer deposition of Rh on itself. The slab was cut from the crystal at rev-vdW-DF2's lattice (a = 3.811 Å), and is 6.6 Å thick, with its lowest 50% of atoms held. In rev-vdW-DF2's tests of this slab with Cl, CO and an adatom, a finer k-mesh than the energies' moved an energy of adsorption by up to 0.01 eV (0.6%), a wider cell (where the site was the same) by 0.04 eV (2.1%), and more held layers by 0.06 eV (3.0%), where the percentages are of those energies' mean size. The clean slab has no moment in rev-vdW-DF2, but r²SCAN+rVV10 has a magnetic state that is 3 meV an atom lower, which isn't used.", "method": "Plane-wave PAW DFT in our DFT code. rev-vdW-DF2 made the structures and vibrations, from starts that learned potentials proposed, and r²SCAN+rVV10, optB88-vdW and RPBE are single points on those structures. optB88-vdW is close kin to rev-vdW-DF2, so their agreement shows little. RPBE has no dispersion, so it binds large fragments too weakly, to the slab and to each other. A star marks what is adsorbed. Energies are electronic, with no zero-point energy unless they say so. PET-MAD ran with D3 dispersion. The slab is Rh100, with its lowest 50 atoms held, in a cell of 1.57 nm² by 25 Å, with a dipole correction. Its k-mesh is 2×2 shifted for structures and 3×3 for energies, which are extrapolated from a Gaussian smearing of 0.2 eV. Each energy had a search for lower electronic states. rev-vdW-DF2's also tested for a magnet, and the other methods have spin only where it found one. In a bond or a structure the slab's atoms are marked (s) and the layer's (l), and z is from the slab's highest atom under the layer alone. Atoms count as bonded within 1.22 times the sum of their covalent radii plus 0.1 Å, and hollows of different stacking aren't told apart. Wavenumbers are with the slab held still, so by the reduced mass the stretch of a bond to one of its atoms is too low, by up to about half where that atom is much the lighter. The layer is held still too, so the stretch of a heavy atom's bond to one of its light atoms can be several times too low. The layer's copies are spectators, and whatever the equation names is added to them. Every structure has that same count, which stay whole on the slab but are arranged anew, and its energy is taken against the layer alone, as its own search arranged it, which needn't be the lowest way. What is added can squeeze the spectators into the rest of a small cell, which can cost more than on a wide face at this coverage. Only a metal atom that is added, bare or in a complex, may bond to spectators, and not if one of its ligands is their like. Any other bond to one counts as another species, and so as another step. Whether such a layer would form, or last at a process's temperature, isn't tested here. Each reactant and product is at its lowest found, in a cell of its own with the whole layer. But Rh(acac)(cod)* was sought by landing the free molecule, so a lower form may lie behind a barrier. A path may pass through such a form, and the values still count from the given one.", "the_layer_alone_in_rev-vdW-DF2": {"copies_by_their_bonds": {"H to 3 Rh": 8}}, "search": "The learned potential PET-MAD began 18 scans and 40 guesses with the bonds half made, tried tops in 112 further arrangements of the spectators, and refined the lowest. DFT tried 3 of its lowest paths, and a lower one may exist. Moves between sites, of the spectators too, are taken to be faster than the step.", "known_errors": ["Against 15 barriers of small molecules on Ru, Rh, Ir and NiAl, derived from measurements (three are those of functionals that match molecular beams, one of them RPBE), the mean absolute error was 0.41 eV (46% of the mean size) in rev-vdW-DF2, 0.50 (55%) in r²SCAN+rVV10, 0.35 (39%) in optB88-vdW and 0.16 (18%) in RPBE. On average rev-vdW-DF2 put the 7 from the gas 0.56 eV (77%) too low, the 5 splittings on the surface 0.29 eV (31%) too low and the 3 recombinations 0.28 eV (22%) too high. In rev-vdW-DF2, 29 differences between them of over 0.2 eV (0.87 on average) were 58% off, and 86% had the right sign. So rev-vdW-DF2 missed our pass mark (0.2 eV and 25%, with differences under 50% off and 85% right in sign). RPBE met it. Trends between faces are barely tested. No measured case had a halogen, a precursor or a large ligand, or was on Mo or a silicide.", "In all 26 whole reactions that were checked against tabulated enthalpies (of metal halides, carbonyls and RuO₄), all four methods put the way from the gaseous precursor to the film too far uphill, by a mean 1.6 to 1.9 eV a molecule (47% to 57% of the mean size). Their spread doesn't show this error, and how it's shared among the steps is unknown.", "That check is of clean faces. Among spectators only two values were checked, water's binding among O on Ru and CO's barrier to burning among O on Rh (with 0.44 of a layer, against the measured 0.5), and the mean absolute error was 0.18 eV (20% of the mean size) in rev-vdW-DF2, 0.33 (37%) in r²SCAN+rVV10, 0.18 (21%) in optB88-vdW and 0.27 (30%) in RPBE. These are too few for a pass.", "A lower arrangement may exist. A fragment that is no step's reactant has seldom had such a start.", "Of 161 random states and tops on covered faces, a search twice as long from another seed found one lower by over 0.1 eV for 29 (18%), by 1.12 eV at most, and only a higher one for 25. It found one for 1 of the 2 that had none.", "In 14 random cases with no spin in the narrower cells, VASP's r²SCAN+rVV10 gave the saddles' heights over their two ends within 0.008 eV of this program's on average (1.0% of their mean size), and 0.04 eV at worst."], "outcome": "The top is a saddle that was converged on DFT's forces, with a negative curvature along its mode. DFT relaxations from its two sides gave the structures before and after it. Those could stop at 0.05 eV/Å, so either may be a shelf and no true minimum.", "top_above_the_reactants_eV": {"covered": {"rev-vdW-DF2": 0.86, "r²SCAN+rVV10": 0.86, "optB88-vdW": 1.01, "RPBE": 1.19, "range": "0.33 eV, 34% of their mean size (0.15 eV without RPBE)"}, "clean": {"rev-vdW-DF2": 0.74, "r²SCAN+rVV10": 0.71, "optB88-vdW": 0.89, "RPBE": 1.06}}, "top_above_the_free_molecule_eV": {"covered": {"rev-vdW-DF2": -1.74, "r²SCAN+rVV10": -2.44, "optB88-vdW": -1.65, "RPBE": 1.84, "range": "4.28 eV, 223% of their mean size (0.79 eV without RPBE)", "signs": "differ, but only by RPBE's"}, "clean": {"rev-vdW-DF2": -1.95, "r²SCAN+rVV10": -2.67, "optB88-vdW": -1.85, "RPBE": 1.56}}, "rise_of_the_top_from_the_clean_face_eV": {"rev-vdW-DF2": 0.21, "r²SCAN+rVV10": 0.22, "optB88-vdW": 0.2, "RPBE": 0.28, "range": "0.08 eV, 35% of their mean size (0.02 eV without RPBE)", "signs": "agree"}, "rates": {"about": "By transition-state theory, at kT/h over the highest in free energy of the top and the two sides, with no tunnelling, diffusion or count of equivalent paths. Where two fragments meet, a constant is per site, and is to be multiplied by both coverages. The adsorbate's atoms vibrate harmonically on a rigid slab, with imaginary modes and those under 50 cm⁻¹ raised to that, which understates the entropy of what is loosely bound. They leave out the layer's own vibrations and the entropy of its arrangements. The products apart have no energy here, so no rise to them is counted.", "°C": [200, 300, 400], "forward": {"rev-vdW-DF2_zero_point_change_to_the_top_eV": -0.19, "rev-vdW-DF2_prefactor_over_the_top_at_300_°C_per_s": "2.7e+12", "log10_rate_constant_per_s": {"rev-vdW-DF2": [5.3, 6.6, 7.5], "r²SCAN+rVV10": [5.3, 6.6, 7.5], "optB88-vdW": [3.7, 5.3, 6.4], "RPBE": [1.8, 3.7, 5.1], "range": [3.5, 2.9, 2.4], "range_without_RPBE": [1.6, 1.3, 1.1]}}, "from_the_gas": {"about": "Of an ideal gas that is trapped at every collision, and then either leaves or takes this step, on 15 sites a nm². It assumes a free way to where the path begins, which may be a ready hole in the layer, so the real chance may be orders of magnitude lower.", "collisions_per_site_and_s_at_10_Pa": [4600.0, 4200.0, 3800.0], "log10_chance_per_collision_if_the_way_in_is_free": {"rev-vdW-DF2": [0.0, 0.0, 0.0], "r²SCAN+rVV10": [0.0, 0.0, 0.0], "optB88-vdW": [0.0, 0.0, 0.0], "RPBE": [-25.3, -22.1, -19.9], "range": [25.3, 22.1, 19.9], "range_without_RPBE": [0.0, 0.0, 0.0]}}}, "in_rev-vdW-DF2": {"apart": {"Rh(acac)(cod)*": "Rh to 2 Rh; C to 1 Rh (×3); O to 1 Rh (×2)", "H*": "H to 3 Rh"}, "along_the_path": {"before": {"eV_against_the_top_on_the_structures_mesh": -0.77, "parting_C23–H24_Å": 1.12, "bonded": "Rh to 2 Rh; C to 1 Rh (×3); O to 1 Rh (×2)"}, "top": {"eV_against_the_top_on_the_structures_mesh": 0.0, "parting_C23–H24_Å": 1.56, "bonded": "Rh to 2 Rh; C to 1 Rh (×4); O to 1 Rh (×2); H to 2 Rh; H to 1 Rh"}, "after": {"eV_against_the_top_on_the_structures_mesh": -0.41, "parting_C23–H24_Å": 2.32, "bonded": "Rh to 2 Rh; C to 1 Rh (×5); O to 1 Rh (×2); H to 3 Rh; H to 1 Rh"}}, "at_the_top": {"bonds_to_the_slab_Å": {"Rh1–Rh(s)": [2.9, 2.9], "C6–Rh(s)": [2.21], "O7–Rh(s)": [2.19], "C8–Rh(s)": [2.19], "C10–Rh(s)": [2.14], "O15–Rh(s)": [2.12], "C23–Rh(s)": [2.37], "H24–Rh(s)": [1.68, 1.92], "H27–Rh(s)": [2.02]}, "own_bonds_Å": {"C2–C6": 1.51, "Rh1–O7": 2.1, "C6–O7": 1.36, "C6–C8": 1.44, "C8–C10": 1.47, "C10–C11": 1.52, "Rh1–O15": 2.13, "C10–O15": 1.39, "Rh1–C16": 2.12, "Rh1–C18": 2.16, "C16–C18": 1.42, "C18–C20": 1.52, "C20–C23": 1.53, "Rh1–C26": 2.15, "C23–C26": 1.49, "Rh1–C28": 2.1, "C26–C28": 1.43, "C28–C30": 1.52, "C16–C33": 1.51, "C30–C33": 1.54}, "bader_charge_e": -0.37, "bader_charges_e": {"Rh1": 0.64, "C2": 0.03, "C6": 0.51, "O7": -1.02, "C8": -0.09, "C10": 0.45, "C11": 0.03, "O15": -0.99, "C16": -0.06, "C18": -0.1, "C20": 0.04, "C23": -0.09, "C26": -0.11, "C28": -0.07, "C30": 0.06, "C33": 0.06}, "work_function_eV": {"the_layer_alone": 5.48, "with_it": 4.09}, "wavenumbers_cm-1": "828i 49 75 89 93 109 120 123 164 171 184 189 230 241 245 249 253 283 288 320 324 342 361 376 387 408 418 441 475 484 521 528 558 578 582 642 668 688 772 796 800 816 825 847 851 869 870 893 931 934 951 976 987 990 992 998 1003 1031 1054 1064 1135 1146 1161 1180 1190 1197 1213 1230 1249 1267 1284 1314 1328 1338 1345 1352 1390 1390 1396 1411 1417 1418 1419 1426 1453 1461 1640 2611 2883 2890 2897 2907 2936 2944 2954 2957 2963 2979 2983 2994 3017 3020 3023 3026 3035", "to_the_nearest_spectators_Å": ["O7–H(l) 2.67", "H9–H(l) 2.81", "H25–H(l) 2.94"], "structure_Å": "Rh1 0.00 0.00 2.51; C2 -1.97 3.75 2.89; H3 -1.70 3.60 3.95; H4 -1.25 4.48 2.47; H5 -2.98 4.18 2.82; C6 -1.87 2.42 2.18; O7 -0.58 1.98 2.13; C8 -3.04 1.59 2.12; H9 -3.94 2.06 2.52; C10 -3.14 0.12 2.02; C11 -4.06 -0.55 3.02; H12 -3.61 -0.49 4.03; H13 -4.20 -1.61 2.76; H14 -5.05 -0.07 3.04; O15 -1.95 -0.58 1.88; C16 1.10 0.79 4.14; H17 0.82 1.85 4.20; C18 2.02 0.45 3.13; H19 2.40 1.27 2.51; C20 2.91 -0.79 3.15; H21 3.11 -1.11 4.19; H22 3.89 -0.55 2.72; C23 2.28 -1.95 2.37; H24 2.46 -1.04 1.12; H25 2.78 -2.92 2.52; C26 0.79 -2.00 2.54; H27 0.26 -2.74 1.88; C28 0.05 -1.71 3.72; H29 -0.97 -2.10 3.72; C30 0.66 -1.50 5.10; H31 -0.01 -1.96 5.85; H32 1.62 -2.04 5.18; C33 0.83 0.00 5.40; H34 1.63 0.17 6.14; H35 -0.10 0.39 5.85; Rh(s) -1.31 -0.05 -0.08; Rh(s) 1.38 0.05 -0.04; Rh(s) -2.65 2.38 0.11; Rh(s) 0.01 2.33 0.05; Rh(s) -3.98 0.01 0.06; Rh(s) 2.72 -2.33 0.08; Rh(s) 0.04 -2.34 -0.08; H(l) 1.51 3.18 0.95; H(l) -5.34 3.92 0.95; H(l) 2.74 -5.40 0.95"}}, "notes": ["The two faces' tops are bound in unlike ways, so their difference includes a change of path.", "In RPBE the reactant lies above the free molecule at this structure, so barriers and rates from that state mean little there."], "doubts": ["The barrier to getting through the layer from the gas has no estimate here, and may be what limits this step."], "run_times": ["a search for a fragment's layers with the learned potential PET-MAD (137 atoms): 1,607 s on 16 vCPUs (AMD EPYC).", "anneals by molecular dynamics, and relaxations with a learned potential, and not DFT (108 atoms): 67 s on one shared H100.", "relaxations with a learned potential, and not DFT (108 atoms): 1 s on one shared H100.", "rev-vdW-DF2 relaxation of a slab in our DFT code, 4 runs (108 atoms): 54 to 100 s each on 16 vCPUs (AMD EPYC, Intel Xeon).", "rev-vdW-DF2 single point on a slab in our DFT code, with a search for lower electronic states, 4 runs (108 to 143 atoms): 47 to 3,973 s each on 16 vCPUs (AMD EPYC, Intel Xeon).", "a search for a fragment's poses with the learned potential PET-MAD (135 atoms): 2,110 s on 16 vCPUs (AMD EPYC).", "a search for a step's saddles with the learned potential PET-MAD, 2 runs (135 to 143 atoms): 2,109 to 3,901 s each on 16 vCPUs (AMD EPYC, Intel Xeon).", "a search for a fragment's poses among spectators with the learned potential PET-MAD (143 atoms): 1,866 s on 16 vCPUs (Intel Xeon).", "rev-vdW-DF2 search for a saddle and its ends in our DFT code, with the learned potential PET-MAD choosing the steps (143 atoms): 2,826 s on 16 vCPUs (Intel Xeon).", "r²SCAN+rVV10 single point on a slab in our DFT code, with a search for lower electronic states, 2 runs (108 to 143 atoms): 353 to 853 s each on 16 vCPUs (AMD EPYC, Intel Xeon).", "optB88-vdW single point on a slab in our DFT code, with a search for lower electronic states, 2 runs (108 to 143 atoms): 99 to 115 s each on 16 vCPUs (AMD EPYC).", "RPBE single point on a slab in our DFT code, with a search for lower electronic states, 2 runs (108 to 143 atoms): 66 to 106 s each on 16 vCPUs (AMD EPYC).", "rev-vdW-DF2 force constants of an adsorbate by finite differences in our DFT code, 6 runs (143 atoms): 1,165 to 3,307 s each on 16 vCPUs (AMD EPYC, Intel Xeon)."]}